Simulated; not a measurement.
{"formula": "CaGa8", "space_group": "I4/mmm", "property": "relaxed structure and formation energy", "method": {"name": "r²SCAN", "program": "dft", "known_error": "On alloys and other crystals with few anions or none in our tests, it missed measured formation enthalpies by 0.05 eV per atom and volumes by 1.5% on average. Its competing phases and elements may have used any of our builds. Put on one zero, their energies agreed within 0.13 meV per atom in nine of ten, but about one magnetic run in fifty ended in another state."}, "notes": ["The hull is built from a list of measured and predicted phases of these elements, in the same method. Most of those were relaxed by a learned potential and then loosely by DFT, which in a few left the potential's cell as it was.", "The states at the Fermi level are averaged over about 0.1 eV.", "A label such as Ga1 counts that element's sites, in the structure's order.", "The formation energy is relative to fcc Ca and α-Ga.", "Our list of phases has no other structure of this formula, so none was compared."], "values": {"formation_energy_eV_per_atom": -0.062, "energy_above_hull_meV_per_atom": 172, "cohesive_energy_eV_per_atom": 2.82, "band_gap_eV": 0.0, "states_at_fermi_level_per_eV_per_atom": 0.35, "unenhanced_sommerfeld_coefficient_mJ_per_K2_per_mol_of_atoms": 0.82, "density_g_per_cm3": 5.77, "volume_Å3_per_atom": 19.13, "magnetic_order": "none", "dimensions_of_bonding": 3, "is_polar": false, "nearest_neighbours_Å": {"Ga–Ga": 2.7, "Ca–Ga": 3.11}, "neighbours": {"Ca": "12 Ga (4 at 3.11 and 8 at 3.17 Å) [cuboctahedron]", "Ga1": "10 Ga at 2.74 to 3.27 Å and 2 Ca at 3.17 Å [cuboctahedron]", "Ga2": "11 Ga at 2.70 to 3.09 Å and 1 Ca at 3.11 Å [cuboctahedron]"}, "lowest_mixture_of_other_formulas": [{"formula": "CaGa4", "space_group": "I4/mmm", "share_of_atoms": 0.556, "formation_energy_eV_per_atom": -0.422, "structure_is_from": "the Materials Project"}, {"formula": "Ga", "share_of_atoms": 0.444}], "energy_above_that_mixture_meV_per_atom": 172}, "structure": {"cell": {"a": 8.92, "c": 4.327}, "sites": [["Ca", "2a", 0, 0, 0], ["Ga", "8h", 0.3167, 0.3167, 0], ["Ga", "8i", 0.3485, 0, 0]], "relaxed_in": "r²SCAN", "before_relaxation": {"source": "a guess, made by putting other elements into a known structure and scaling its cell", "space_group": "I4/mmm", "cell": {"a": 9.248, "c": 4.197}, "sites": [["Ca", "2a", 0, 0, 0], ["Ga", "8h", 0.3288, 0.3288, 0], ["Ga", "8i", 0.3373, 0, 0]]}}, "notes_on_the_results": {"notes": ["DFT reaches this structure both by itself and after a learned potential has taken the relaxation's first steps. No distortion of lower symmetry was looked for, except any that an order of spins or orbitals brings, so the crystal may be unstable against one.", "No moments survive from a start with parallel spins."]}, "run_times": {"relaxation_and_ground_state": ["The learned potential PET-MAD, first guess at the structure, which DFT may not use (9 atoms): 13 s on 4 vCPUs (Intel Xeon).", "r²SCAN single point, 5 runs (9 atoms): from 7 s (180 k-points, light settings) to 17 s (648 k-points) on 4 vCPUs, summing to 53 s.", "r²SCAN relaxation, 3 runs (9 atoms, 320 k-points): from 5 s (2 steps) to 15 s (12 steps) on 16 vCPUs (AMD EPYC), summing to 29 s.", "r²SCAN relaxation (9 atoms, 81 k-points, 6 steps): 11 s on 4 vCPUs (Intel Xeon).", "r²SCAN single point with band energies (9 atoms, 320 k-points, bands at 140 k-points): 8 s on 16 vCPUs (AMD EPYC).", "Together these used 15 vCPU-minutes."]}}